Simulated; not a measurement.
{"material": "amorphous Nb₀.₇Pr₀.₃O₁.₆N₀.₄ on GaN", "family": "amorphous insulators on GaN and silicon carbide", "design": {"channel": "GaN", "host": "Nb", "guest": "Pr", "share": 0.3, "nitrogen": 0.2}, "what": "one cell of amorphous Nb₀.₇Pr₀.₃O₁.₆N₀.₄", "formula": "Nb23Pr10N13O53", "method": "Quenched from the melt with the learned potential PET-MAD, which also gave the vibrations, and relaxed with its cell in r²SCAN (our DFT code). The gap with vibrations is from one snapshot, so its difference from the gap at rest is noisy. A gap is at Γ. It passes over one filled level for every 20 anions, and up to as many empty ones that are spread over fewer than ten atoms. The optical permittivity is from r²SCAN in VASP.", "check_against_measurements": {"summary": "Barriers for holes were compared with 18 photoemission values from three groups, mostly of simple oxides on GaN. A change of insulator within one group's values was 0.63 eV off, against 1.03 eV for predicting no change, but among the metal oxides alone it was hardly better than predicting no change. Barriers for electrons failed the same check (1.6 eV off, no better than no change), and oxynitrides, the interface's own dipole and the other properties are unchecked.", "properties": {"barrier for holes": {"bar": "missed, with an error in a change of 0.63 eV, where 0.5 was allowed and predicting no change gives 1.03", "least_change_taken_as_resolved": "0.65 eV"}}, "failed": {"barrier for electrons": "an error in a change of 1.63 eV, against a bar of 0.50 and 1.60 for predicting no change"}}, "known_limit": "Against 12 measured cases on GaN and SiC, ten of this method's conduction edges were within about 0.8 eV, as often high as low. MgO's was about 3 eV too low, and that of an oxide of Al and Ti 1.5 eV too high. So a change in the barrier for electrons between insulators was no better than predicting none. Where our DFT code holds a lanthanide's 4f shell in the core, it uses pslibrary's PAW files with an added f projector. That projector was set by agreement with VASP, so a repeat in VASP isn't wholly independent.", "caveats": ["The learned potential treated Pr as La. DFT has Pr with its 4f shell in the core, so the edges leave out any 4f levels.", "By our own rule, a cell is partly crystallised if its cations' strongest Bragg peak is over half a perfect crystal's. Glassy ones have 0.15 to 0.4 of it, and some lie between.", "The hybrid's gaps of these glasses can miss those of real films by about 2 eV either way. Silica's is 9.9 eV against a measured 8.9 (Afanas'ev and Stesmans, 2000), and MgO's barriers on GaN are 2.3 eV for holes and 0.1 for electrons, against a measured 1.2 and 2.8 (Supardan and colleagues, 2019)."], "quench_ps": 13.8, "partly_crystallised": false, "gap_ev": {"r2scan": 2.861, "hse06": 3.72, "dielectric_dependent_pbe0": 4.044, "dielectric_dependent_pbe0_with_vibrations": 3.896}, "cations": {"Nb": {"anions_around": 5.478, "median_bond_angstrom": 1.984}, "Pr": {"anions_around": 7.6, "median_bond_angstrom": 2.5}}, "largest_force_left_ev_angstrom": 0.053, "structure_from_learned_potential": {"lattice_angstrom": [[11.329, 0.0, 0.0], [0.0, 11.329, 0.0], [0.0, 0.0, 11.329]], "sites_fractional": [["O", 0.592, 0.2541, 0.3443], ["Nb", 0.8072, 0.7129, 0.0409], ["Nb", 0.1031, 0.3254, 0.2855], ["Nb", 0.3081, 0.3914, 0.1151], ["O", 0.712, 0.3878, 0.1248], ["O", 0.1591, 0.1072, 0.589], ["O", 0.415, 0.5993, 0.5381], ["Nb", 0.4227, 0.9976, 0.9433], ["Nb", 0.845, 0.4322, 0.1998], ["Pr", 0.3927, 0.4054, 0.4307], ["O", 0.0363, 0.3388, 0.6208], ["N", 0.2405, 0.463, 0.2661], ["Nb", 0.5069, 0.6561, 0.1632], ["Pr", 0.1874, 0.9305, 0.724], ["O", 0.2022, 0.2541, 0.1735], ["O", 0.4962, 0.3504, 0.7495], ["O", 0.7156, 0.837, 0.4141], ["O", 0.5975, 0.0252, 0.614], ["Nb", 0.514, 0.1581, 0.2123], ["N", 0.5986, 0.4591, 0.5182], ["Pr", 0.8623, 0.351, 0.743], ["Nb", 0.6854, 0.3338, 0.4547], ["O", 0.8909, 0.1175, 0.6017], ["O", 0.577, 0.1965, 0.068], ["N", 0.5941, 0.018, 0.2776], ["O", 0.6005, 0.9699, 0.9732], ["O", 0.8731, 0.0177, 0.3173], ["O", 0.3036, 0.3987, 0.6241], ["O", 0.2243, 0.917, 0.2655], ["Nb", 0.148, 0.5986, 0.3041], ["N", 0.4301, 0.864, 0.4311], ["O", 0.7529, 0.8187, 0.1616], ["Pr", 0.7296, 0.6361, 0.4442], ["O", 0.447, 0.8122, 0.1635], ["O", 0.4844, 0.1014, 0.8236], ["N", 0.4568, 0.5662, 0.8124], ["N", 0.4241, 0.8447, 0.8747], ["Nb", 0.6971, 0.1106, 0.958], ["O", 0.4183, 0.3062, 0.2146], ["O", 0.407, 0.0424, 0.1229], ["N", 0.4576, 0.2037, 0.5635], ["O", 0.172, 0.4085, 0.0207], ["Pr", 0.0758, 0.0029, 0.4192], ["O", 0.9592, 0.2878, 0.889], ["O", 0.7563, 0.7196, 0.877], ["O", 0.1212, 0.6748, 0.1643], ["Nb", 0.7328, 0.9298, 0.2862], ["O", 0.0277, 0.1887, 0.3492], ["O", 0.5683, 0.6114, 0.3026], ["Nb", 0.035, 0.7333, 0.5344], ["O", 0.3874, 0.3555, 0.9583], ["N", 0.8031, 0.0991, 0.0775], ["Pr", 0.1293, 0.8731, 0.0736], ["N", 0.0469, 0.0594, 0.1193], ["O", 0.9203, 0.5465, 0.8309], ["O", 0.3635, 0.9833, 0.6339], ["O", 0.041, 0.7432, 0.7402], ["N", 0.961, 0.3086, 0.1671], ["O", 0.1591, 0.6198, 0.4863], ["Nb", 0.3279, 0.7297, 0.487], ["N", 0.8718, 0.5753, 0.1061], ["O", 0.1936, 0.8389, 0.5182], ["O", 0.3077, 0.6815, 0.329], ["O", 0.6264, 0.6892, 0.6349], ["O", 0.2054, 0.305, 0.4377], ["Nb", 0.8983, 0.0015, 0.7048], ["Nb", 0.5595, 0.2006, 0.69], ["Nb", 0.3409, 0.6944, 0.8315], ["Pr", 0.6293, 0.8681, 0.7731], ["N", 0.8971, 0.639, 0.5859], ["Nb", 0.8877, 0.6882, 0.7475], ["O", 0.703, 0.2573, 0.6119], ["O", 0.7626, 0.0367, 0.8127], ["Nb", 0.3856, 0.9283, 0.2774], ["O", 0.2135, 0.7365, 0.9348], ["Nb", 0.9263, 0.1338, 0.1901], ["O", 0.6265, 0.6364, 0.0554], ["Nb", 0.4596, 0.0285, 0.5199], ["O", 0.8151, 0.8462, 0.6971], ["O", 0.2537, 0.0123, 0.9326], ["Nb", 0.1756, 0.2712, 0.6042], ["N", 0.7927, 0.4278, 0.3702], ["O", 0.2319, 0.5341, 0.8238], ["O", 0.9552, 0.7759, 0.9995], ["O", 0.6887, 0.2566, 0.8647], ["O", 0.4031, 0.5419, 0.1025], ["O", 0.3047, 0.7415, 0.6824], ["Pr", 0.1083, 0.1998, 0.9596], ["O", 0.0241, 0.0273, 0.8089], ["O", 0.6882, 0.4895, 0.7661], ["O", 0.391, 0.0855, 0.3544], ["Nb", 0.5646, 0.5441, 0.6761], ["Pr", 0.0701, 0.5752, 0.9674], ["Nb", 0.3285, 0.404, 0.7953], ["O", 0.9943, 0.7615, 0.3825], ["O", 0.0202, 0.4832, 0.311], ["O", 0.0016, 0.9052, 0.587], ["O", 0.226, 0.2684, 0.7832], ["Pr", 0.5945, 0.42, 0.9547]]}, "structure_after_r2scan": {"lattice_angstrom": [[11.928, -0.166, 0.212], [-0.166, 11.127, -0.23], [0.212, -0.23, 10.927]], "sites_fractional": [["O", 0.5689, 0.2912, 0.3258], ["Nb", 0.8076, 0.7059, 0.0369], ["Nb", 0.0948, 0.3375, 0.2962], ["Nb", 0.3039, 0.3797, 0.124], ["O", 0.7263, 0.3744, 0.1233], ["O", 0.1542, 0.115, 0.5818], ["O", 0.3851, 0.5925, 0.4769], ["Nb", 0.4198, 0.9942, 0.9383], ["Nb", 0.8457, 0.4319, 0.2036], ["Pr", 0.3927, 0.3907, 0.4238], ["O", 0.0393, 0.3504, 0.6412], ["N", 0.238, 0.4784, 0.2605], ["Nb", 0.5283, 0.6424, 0.1608], ["Pr", 0.1936, 0.9461, 0.7094], ["O", 0.1847, 0.2536, 0.1753], ["O", 0.5032, 0.3411, 0.7573], ["O", 0.7146, 0.8409, 0.4071], ["O", 0.5939, 0.0144, 0.622], ["Nb", 0.5052, 0.1483, 0.2294], ["N", 0.5847, 0.4645, 0.5315], ["Pr", 0.86, 0.3464, 0.756], ["Nb", 0.6659, 0.3394, 0.4555], ["O", 0.8869, 0.1454, 0.6682], ["O", 0.5675, 0.1878, 0.0757], ["N", 0.6003, 0.0426, 0.3181], ["O", 0.5964, 0.9685, 0.9713], ["O", 0.8701, 0.0208, 0.3417], ["O", 0.3196, 0.3742, 0.6265], ["O", 0.2135, 0.9275, 0.2271], ["Nb", 0.144, 0.6168, 0.2858], ["N", 0.4294, 0.8505, 0.4172], ["O", 0.7544, 0.8243, 0.1527], ["Pr", 0.7199, 0.6431, 0.4633], ["O", 0.4507, 0.7879, 0.1505], ["O", 0.4794, 0.1018, 0.8246], ["N", 0.4479, 0.5585, 0.8172], ["N", 0.4311, 0.8366, 0.8628], ["Nb", 0.7024, 0.0981, 0.9843], ["O", 0.3877, 0.2741, 0.2228], ["O", 0.4182, 0.0152, 0.1242], ["N", 0.4923, 0.2001, 0.541], ["O", 0.1888, 0.4082, 0.0161], ["Pr", 0.0869, 0.006, 0.3953], ["O", 0.9796, 0.3446, 0.9093], ["O", 0.7605, 0.7191, 0.8686], ["O", 0.112, 0.6708, 0.135], ["Nb", 0.7336, 0.9478, 0.2879], ["O", 0.0187, 0.1991, 0.3618], ["O", 0.5905, 0.6273, 0.3041], ["Nb", 0.0344, 0.751, 0.522], ["O", 0.3871, 0.3393, 0.9628], ["N", 0.7792, 0.0861, 0.13], ["Pr", 0.109, 0.8729, 0.0443], ["N", 0.0262, 0.0568, 0.1228], ["O", 0.9221, 0.5516, 0.8025], ["O", 0.3666, 0.9996, 0.6147], ["O", 0.0474, 0.7696, 0.7214], ["N", 0.9607, 0.3087, 0.1711], ["O", 0.1521, 0.6354, 0.4766], ["Nb", 0.3156, 0.7346, 0.4819], ["N", 0.8729, 0.5759, 0.1107], ["O", 0.1903, 0.8594, 0.5093], ["O", 0.2776, 0.7304, 0.3035], ["O", 0.625, 0.6804, 0.6572], ["O", 0.1956, 0.3196, 0.4392], ["Nb", 0.9153, 0.0036, 0.7238], ["Nb", 0.5682, 0.1898, 0.6801], ["Nb", 0.3381, 0.6955, 0.8201], ["Pr", 0.6426, 0.8657, 0.7805], ["N", 0.9011, 0.6611, 0.5747], ["Nb", 0.8994, 0.7053, 0.7489], ["O", 0.7061, 0.2651, 0.608], ["O", 0.7931, 0.0151, 0.8595], ["Nb", 0.3621, 0.8977, 0.2576], ["O", 0.2115, 0.7381, 0.9136], ["Nb", 0.9193, 0.1375, 0.2086], ["O", 0.6427, 0.6155, 0.0446], ["Nb", 0.4745, 0.0105, 0.499], ["O", 0.8225, 0.8566, 0.6935], ["O", 0.2609, 0.0045, 0.9309], ["Nb", 0.1694, 0.2795, 0.6137], ["N", 0.7804, 0.4335, 0.3771], ["O", 0.2376, 0.526, 0.813], ["O", 0.9505, 0.7582, 0.9639], ["O", 0.7054, 0.237, 0.8809], ["O", 0.4411, 0.5024, 0.1314], ["O", 0.3063, 0.748, 0.6656], ["Pr", 0.0968, 0.2109, 0.9704], ["O", 0.0371, 0.0251, 0.8315], ["O", 0.6901, 0.4753, 0.7966], ["O", 0.3833, 0.0614, 0.3485], ["Nb", 0.576, 0.526, 0.7066], ["Pr", 0.0617, 0.546, 0.9483], ["Nb", 0.336, 0.3965, 0.8038], ["O", 0.0195, 0.7832, 0.3586], ["O", 0.0217, 0.4948, 0.313], ["O", 0.9985, 0.9312, 0.5758], ["O", 0.2185, 0.265, 0.7906], ["Pr", 0.5881, 0.3878, 0.975]]}, "run_times": ["r²SCAN and HSE06 on the channel's crystal in our DFT code (4 atoms): 11 s on 16 vCPUs (Intel Xeon).", "melt, quench and vibrations of the glass with PET-MAD, 6 runs (99 atoms): 1,165 to 1,308 s each on 4 vCPUs (Intel Xeon).", "r²SCAN relaxation of the glass in our DFT code, 6 runs (99 atoms): 450 to 1,407 s each on 16 vCPUs (Intel Xeon).", "levels of the glass in our DFT code, once with HSE06 and twice with dielectric-dependent PBE0, 6 runs (99 atoms): 396 to 777 s each on 16 vCPUs (Intel Xeon).", "melt and quench of the insulator on the channel with PET-MAD, 10 runs (284 atoms): 642 to 2,291 s each on 16 vCPUs (AMD EPYC, Intel Xeon).", "r²SCAN relaxation of the stack in our DFT code, 10 runs (374 atoms): 693 to 1,370 s each on 16 vCPUs (Intel Xeon)."]}